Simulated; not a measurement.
{"material": "amorphous SiO₂/largely crystalline HfO₂ with an oxide layer of 75% Rb and 25% Mg", "family": "dipole layers between amorphous silica and largely crystalline hafnia", "design": {"dopant": "Rb", "codopant": "Mg", "share": 25}, "added_cations_1e14_per_cm2": {"Mg": 1.81, "Rb": 5.44}, "method": "Learned potentials made this structure. NEP89 quenched the two films, and PET-MAD relaxed them, and then, with every mass set to 25 u, melted the middle of the stack at 5000 K, held it at 3200 K for 4.5 ps, cooled it to 1400 K in 9 ps and then to 100 K, and relaxed it. r²SCAN at 500 eV (PAW, Γ point, dipole correction) then relaxed it for up to 12 steps, towards 0.12 eV/Å. Atoms tagged 0 stayed where the potentials put them, and those tagged 2 moved as one body. The undoped stacks' and crystalline oxides' values were calculated beforehand in the DFT code, with the same PAW files. A threshold shift is the vacuum step of a blank, which is the same stack with a layer of HfO₂, less this stack's.", "check_against_measurements": "This method missed its check: for six elements, differences between mean shifts were 0.32 V off, where 0.25 was allowed and predicting no change gives 0.44. That supports a large change's direction, and not its size. The other quantities are unchecked. No measured shift was compared for Rb.", "limits": "There is no silicon channel, gate metal or fixed charge, and the layer was put at the interface by hand. The potentials have no explicit long-range electrostatics. PET-MAD's energies favour large dipoles more than r²SCAN's do, so it probably exaggerates differences between layers. The slab's free faces can set its gap. The melt's height is fixed by an assumed volume for each oxide, which the added thickness mostly repeats.", "note": "This is one small glass. Its step scatters from glass to glass by 0.6 to 1.2 V, depending on the layer, so only the mean of many is a prediction. A state's shares are as the DFT code divides it among the atoms, and another division would give other shares.", "zero_of_the_shifts": "The blank only adds HfO₂ to HfO₂, which should shift nothing, yet its vacuum step lies 0.26 ± 0.05 V from that of the stack with no layer, for an unknown cause. So the zero of these shifts is unsure by about that much, and those from the blank were mostly more negative than the measured ones.", "threshold_shift_of_all_cells_V": {"mean": -1.719, "standard_error": 0.12, "cells": 122, "mean_from_the_stack_with_no_layer": -1.463}, "r2SCAN": {"vacuum_step_hafnia_less_silica_eV": -1.643, "slab_gap_eV": 3.597, "highest_filled_state_shares": {"Si": 0.05, "O": 0.93, "Hf": 0.0, "Mg": 0.0, "Rb": 0.02}, "lowest_empty_state_shares": {"Si": 0.0, "O": 0.4, "Hf": 0.6, "Mg": 0.0, "Rb": 0.0}, "threshold_shift_V": -0.449, "largest_force_left_eV_per_angstrom": 0.448, "dopants": {"Mg": {"effective_coordination_number": 3.87, "oxygen_bond_angstrom": 1.989, "share_of_its_oxygens_on_Si": 0.5, "share_of_its_oxygens_on_Hf": 0.62}, "Rb": {"effective_coordination_number": 5.3, "oxygen_bond_angstrom": 2.932, "share_of_its_oxygens_on_Si": 0.62, "share_of_its_oxygens_on_Hf": 0.46}}, "Si_O_Si_bridges": 44, "oxygens_on_one_Si": 8, "O_O_bonds": 0}, "structure_from_the_learned_potentials": {"cell_angstrom": [10.5, 10.5, 29.0], "elements": "Si O Si Si Si O O O O Si O O Si O O O O O Si O O Si O O Si Si O Si O Si O O O O Si O O Si O Si O O O Si Si O Si Si Si O Si O O O Si O O O O O O O O Si O O O O O Si O O O Hf Hf Hf Hf Hf Hf O Hf O Hf O O O O O Hf Hf O O O O Hf O O O Hf O O O O O Hf O O O O Hf Hf Hf Hf O O O O O O O O Hf O Hf O O O Hf O O O O Hf O O O O Hf O Hf O O Hf O Mg Mg O O Rb Rb O Rb O Rb Rb Rb O", "tags": "1111011000111011111000110010011000100100011110010011110001100100001101111212212111112121222112222111121212112122121122111121122111221122222212221111111111111", "positions_angstrom": [[9.079, 8.464, 11.75], [9.868, 9.899, 11.735], [6.076, 8.939, 11.079], [2.657, 7.898, 9.355], [8.864, 7.868, 6.323], [10.283, 2.011, 11.762], [1.379, 7.629, 13.507], [5.533, 2.681, 6.66], [7.373, 4.471, 6.02], [2.384, 2.802, 8.876], [5.054, 10.009, 15.323], [9.212, 3.889, 10.27], [5.035, 5.991, 11.789], [10.433, 10.126, 8.551], [3.189, 9.425, 9.201], [8.809, 1.102, 9.795], [9.231, 7.767, 10.301], [3.334, 1.626, 9.662], [7.94, 7.46, 9.337], [9.747, 3.645, 5.371], [7.304, 3.575, 8.464], [9.928, 2.061, 5.751], [5.227, 7.62, 11.521], [9.724, 7.931, 15.471], [4.35, 5.27, 8.78], [6.373, 3.944, 7.171], [2.304, 7.812, 10.97], [0.784, 9.171, 7.539], [3.167, 4.187, 8.661], [2.715, 7.56, 12.559], [0.637, 4.463, 12.045], [6.188, 0.344, 5.641], [8.029, 0.079, 7.487], [1.421, 7.861, 8.224], [0.135, 3.453, 10.988], [2.064, 2.247, 7.412], [4.922, 0.519, 7.994], [6.936, 0.589, 13.27], [10.311, 8.581, 6.402], [8.949, 4.845, 6.153], [3.718, 6.763, 8.859], [3.61, 8.662, 13.415], [7.529, 8.882, 11.898], [8.5, 4.552, 9.011], [4.146, 0.202, 9.358], [1.906, 10.106, 6.856], [2.13, 1.106, 6.279], [9.255, 0.855, 11.335], [5.07, 1.144, 6.494], [5.334, 5.141, 7.511], [5.102, 9.029, 14.04], [5.702, 10.035, 12.801], [5.253, 10.278, 10.471], [7.706, 5.871, 9.492], [7.746, 10.481, 5.881], [3.649, 1.097, 5.696], [9.071, 6.394, 5.648], [4.951, 5.185, 10.299], [6.001, 5.108, 12.65], [9.815, 1.931, 7.38], [0.899, 1.515, 5.28], [6.364, 1.823, 14.093], [9.45, 4.824, 7.71], [9.256, 0.728, 8.319], [8.181, 7.773, 7.808], [7.981, 8.925, 5.441], [3.516, 6.123, 12.535], [7.815, 1.132, 12.028], [8.751, 1.072, 5.164], [0.01, 7.121, 14.266], [6.673, 8.382, 9.642], [1.081, 3.027, 9.737], [8.596, 9.08, 19.374], [6.97, 9.205, 23.407], [6.897, 10.098, 19.8], [8.72, 6.62, 22.308], [5.218, 1.369, 22.306], [3.327, 5.287, 19.579], [5.218, 6.618, 22.309], [8.242, 2.099, 16.398], [5.163, 2.208, 18.413], [8.688, 1.105, 20.146], [8.544, 2.259, 18.319], [6.714, 3.506, 18.792], [1.717, 10.5, 23.777], [8.752, 6.355, 20.27], [10.473, 5.212, 21.829], [1.709, 6.527, 20.202], [10.47, 9.207, 23.408], [1.718, 6.619, 22.313], [10.466, 10.461, 21.824], [1.681, 1.149, 20.182], [1.521, 4.034, 19.686], [3.467, 10.456, 21.822], [10.47, 3.955, 23.41], [6.97, 2.482, 22.018], [1.717, 2.805, 23.833], [3.351, 1.108, 18.199], [8.9, 8.041, 17.594], [7.55, 6.51, 17.914], [5.193, 1.12, 20.192], [8.72, 8.056, 23.835], [0.182, 9.15, 17.948], [5.218, 10.497, 23.778], [10.485, 10.411, 19.655], [10.47, 7.738, 22.018], [5.243, 9.094, 19.654], [7.612, 9.195, 16.662], [8.717, 10.498, 23.782], [7.141, 5.368, 19.475], [8.72, 1.37, 22.307], [3.47, 9.205, 23.406], [1.639, 7.855, 18.55], [1.719, 8.059, 23.836], [7.865, 10.34, 14.343], [6.878, 0.828, 18.192], [6.971, 10.455, 21.822], [3.468, 7.731, 22.02], [3.793, 3.629, 18.654], [3.11, 8.985, 17.997], [1.511, 3.432, 16.761], [6.761, 0.724, 16.006], [10.469, 2.489, 22.015], [1.832, 2.494, 18.428], [9.139, 4.064, 18.969], [6.97, 7.732, 22.019], [8.716, 5.247, 23.779], [3.462, 10.158, 19.655], [2.734, 6.165, 17.843], [10.478, 1.464, 18.274], [5.219, 2.805, 23.832], [3.465, 5.204, 21.826], [10.437, 5.317, 19.73], [5.232, 6.001, 19.938], [6.967, 5.206, 21.824], [3.468, 2.482, 22.018], [5.217, 5.246, 23.782], [3.468, 3.954, 23.409], [8.721, 2.806, 23.835], [1.716, 1.371, 22.304], [0.336, 5.68, 14.883], [5.219, 8.056, 23.833], [6.969, 3.953, 23.407], [1.719, 5.248, 23.789], [7.906, 8.457, 14.729], [1.09, 5.299, 16.67], [9.374, 7.492, 13.042], [6.085, 7.807, 14.345], [5.186, 7.666, 17.119], [5.837, 4.466, 15.272], [5.336, 2.07, 16.501], [2.307, 10.365, 15.737], [1.647, 9.153, 20.093], [2.357, 3.86, 13.876], [8.799, 3.895, 13.662], [5.864, 2.754, 11.02], [0.044, 6.461, 18.0]]}, "structure_after_r2SCAN": {"cell_angstrom": [10.5, 10.5, 29.0], "elements": "Si O Si Si Si O O O O Si O O Si O O O O O Si O O Si O O Si Si O Si O Si O O O O Si O O Si O Si O O O Si Si O Si Si Si O Si O O O Si O O O O O O O O Si O O O O O Si O O O Hf Hf Hf Hf Hf Hf O Hf O Hf O O O O O Hf Hf O O O O Hf O O O Hf O O O O O Hf O O O O Hf Hf Hf Hf O O O O O O O O Hf O Hf O O O Hf O O O O Hf O O O O Hf O Hf O O Hf O Mg Mg O O Rb Rb O Rb O Rb Rb Rb O", "tags": "1111011000111011111000110010011000100100011110010011110001100100001101111212212111112121222112222111121212112122121122111121122111221122222212221111111111111", "positions_angstrom": [[8.915, 8.5, 11.691], [9.726, 9.915, 11.809], [5.974, 8.885, 10.968], [2.646, 7.898, 9.329], [8.864, 7.868, 6.323], [10.206, 1.956, 11.708], [1.204, 7.539, 13.419], [5.533, 2.681, 6.66], [7.373, 4.471, 6.02], [2.384, 2.802, 8.876], [4.532, 10.11, 15.265], [9.25, 3.919, 10.287], [4.902, 6.007, 11.78], [10.433, 10.126, 8.551], [3.187, 9.422, 9.189], [8.703, 1.053, 9.794], [9.119, 7.899, 10.215], [3.326, 1.628, 9.655], [7.864, 7.436, 9.302], [9.747, 3.645, 5.371], [7.304, 3.575, 8.464], [9.928, 2.061, 5.751], [5.104, 7.629, 11.503], [9.603, 8.275, 15.185], [4.35, 5.27, 8.78], [6.373, 3.944, 7.171], [2.17, 7.826, 10.899], [0.784, 9.171, 7.539], [3.167, 4.187, 8.661], [2.528, 7.535, 12.478], [0.698, 4.272, 12.204], [6.188, 0.344, 5.641], [8.029, 0.079, 7.487], [1.421, 7.861, 8.224], [0.14, 3.418, 11.035], [2.064, 2.247, 7.412], [4.922, 0.519, 7.994], [6.683, 0.702, 13.332], [10.311, 8.581, 6.402], [8.949, 4.845, 6.153], [3.718, 6.763, 8.859], [3.404, 8.65, 13.321], [7.374, 8.972, 11.814], [8.513, 4.539, 9.019], [4.126, 0.209, 9.344], [1.906, 10.106, 6.856], [2.13, 1.106, 6.279], [9.104, 0.849, 11.354], [5.07, 1.144, 6.494], [5.334, 5.141, 7.511], [4.842, 9.111, 13.998], [5.516, 10.12, 12.845], [5.237, 10.278, 10.447], [7.708, 5.85, 9.502], [7.746, 10.481, 5.881], [3.649, 1.097, 5.696], [9.071, 6.394, 5.648], [4.941, 5.194, 10.299], [5.78, 5.141, 12.732], [9.815, 1.931, 7.38], [0.899, 1.515, 5.28], [5.949, 1.958, 14.018], [9.45, 4.824, 7.71], [9.256, 0.728, 8.319], [8.181, 7.773, 7.808], [7.981, 8.925, 5.441], [3.348, 6.124, 12.41], [7.729, 1.178, 12.164], [8.751, 1.072, 5.164], [-0.282, 7.224, 14.109], [6.523, 8.262, 9.559], [1.087, 3.031, 9.758], [7.425, 9.317, 19.717], [5.884, 9.471, 23.439], [5.754, 10.415, 19.847], [7.634, 6.887, 22.34], [4.131, 1.636, 22.338], [2.262, 5.472, 19.604], [4.131, 6.885, 22.341], [7.387, 2.405, 16.485], [4.1, 2.41, 18.251], [7.596, 1.364, 20.198], [7.491, 2.502, 18.422], [5.621, 3.681, 18.766], [0.63, 10.766, 23.809], [7.696, 6.658, 20.242], [9.386, 5.479, 21.861], [0.642, 6.754, 20.232], [9.383, 9.474, 23.44], [0.631, 6.886, 22.345], [9.379, 10.728, 21.856], [0.659, 1.385, 20.209], [0.46, 4.232, 19.724], [2.38, 10.723, 21.854], [9.383, 4.222, 23.442], [5.883, 2.748, 22.05], [0.63, 3.072, 23.865], [2.309, 1.317, 18.127], [7.78, 8.078, 18.183], [6.378, 6.563, 18.011], [4.124, 1.398, 20.159], [7.634, 8.323, 23.867], [-0.996, 9.284, 18.212], [4.131, 10.764, 23.81], [9.435, 10.658, 19.742], [9.383, 8.004, 22.05], [4.155, 9.34, 19.683], [6.945, 9.195, 16.878], [7.63, 10.765, 23.814], [6.045, 5.478, 19.587], [7.633, 1.636, 22.339], [2.383, 9.472, 23.438], [0.591, 8.098, 18.594], [0.632, 8.326, 23.868], [7.461, 10.555, 14.589], [5.848, 1.034, 18.138], [5.884, 10.722, 21.854], [2.381, 7.998, 22.052], [2.739, 3.826, 18.648], [2.033, 9.226, 17.99], [0.373, 3.648, 16.828], [5.966, 0.986, 15.973], [9.382, 2.756, 22.047], [0.792, 2.698, 18.436], [8.001, 4.265, 19.21], [5.883, 7.998, 22.051], [7.629, 5.514, 23.811], [2.396, 10.416, 19.656], [1.694, 6.387, 17.891], [9.419, 1.687, 18.382], [4.132, 3.072, 23.864], [2.378, 5.471, 21.858], [9.394, 5.508, 19.785], [4.145, 6.174, 20.003], [5.88, 5.472, 21.856], [2.381, 2.749, 22.05], [4.13, 5.513, 23.814], [2.381, 4.22, 23.441], [7.634, 3.073, 23.867], [0.629, 1.638, 22.336], [-0.172, 5.788, 14.828], [4.132, 8.323, 23.865], [5.882, 4.22, 23.439], [0.632, 5.515, 23.821], [7.628, 8.688, 15.057], [0.242, 5.578, 16.697], [9.219, 7.397, 12.804], [5.858, 7.961, 14.437], [4.191, 7.845, 17.062], [6.225, 4.787, 15.289], [4.459, 2.315, 16.342], [1.631, 10.252, 15.38], [0.644, 9.388, 20.15], [2.583, 4.038, 14.087], [9.342, 3.242, 14.286], [5.862, 2.844, 11.092], [-1.028, 6.626, 18.047]]}, "run_times": ["melt and quench of 2 cells with the learned potential PET-MAD, 64 runs (157 atoms): 2,213 to 6,063 s each on 4 vCPUs (AMD EPYC, Intel Xeon).", "r²SCAN relaxation, 122 runs (157 atoms): 121 to 1,077 s each on 16 vCPUs (AMD EPYC, Intel Xeon).", "HSE06 single point, 4 runs (157 atoms): 434 to 821 s each on 16 vCPUs (AMD EPYC, Intel Xeon)."]}